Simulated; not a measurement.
{"material": "Cmcm SrSn(010) on P6₃/mmc CuS(0001)", "family": "joints between two conductors", "design": {"substrate": "CuS", "film": "SrSn", "fit": 1}, "method": "One abrupt interface between two stoichiometric slabs in vacuum, at 0 K, with the film strained to the substrate. Indices are on the axes of each space group's standard setting. Each crystal was relaxed beforehand in r²SCAN+rVV10 in VASP. The learned potential PET-MAD ranked its faces and endings, and with D3 chose the arrangement, and but for magnetic metals and some other magnets set the film's thinning and inner displacements and each slab's far face, which DFT holds as they are. r²SCAN+rVV10 in our DFT code (PAW, 480 eV, dipole correction) relaxed up to 6 Å on each side of the interface, and the same atoms of each slab alone, for up to three pairs of endings. The values are those of the pair whose joined cell has the lowest energy in that DFT, once their unlike far faces are allowed for. The joined cells have the same atoms, and what one far face costs more than another is taken from single points of the same method, on slabs as wide as one repeat of the ending, which have those far faces, as the potential relaxed them, under the same top.", "check_against_measurements": {"summary": "The works were compared with published values for 30 pairs. The 6 pairs of solid elements, whose values rest on estimated surface energies, were 0.27 J/m² off (root mean square), but the 24 of a metal on a carbide, nitride or boride, mostly measured as liquid drops and then raised by 28% (the median by which the solid metals' calculated surface energies exceed their liquids' measured surface tensions), were 1.3 J/m² too high on average, and their differences hardly beat predicting none (1.15 against 1.26 J/m²). The work functions of 41 faces, nearly all of elements, were 0.31 eV off, and 0.11 eV too low on average. Works between other compounds, and the distance, are unchecked. About a fifth of the library was added after this comparison: most of its magnets, ordered alloys and semimetals, every crystal of over 24 atoms, and those with Pr, Nd or a noble gas.", "properties": {"work of separation": {"bar": "missed, with an error in a change of 1.18 J/m², against a bar of 0.45 and 1.44 for predicting no change", "least_change_taken_as_resolved": "1.45 J/m²"}, "contact potential": {"bar": "missed, with an error in a change of 0.41 eV, against a bar of 0.30 and 0.82 for predicting no change", "least_change_taken_as_resolved": "0.45 eV"}}}, "warnings": ["Nothing tests how far the two crystals would react in time, or whether this interface could be grown. Other faces, endings or oxygen contents can give very different values."], "caution": "Some of these results are doubtful; see the notes after them.", "substrate": {"formula": "CuS", "space_group": "P6_3/mmc", "lattice_lengths_A": [3.755, 3.755, 16.253], "face": "(0001)", "cells_in_the_ending": 1, "outer_planes_before_relaxing": "CuS, Cu at 2.3 Å", "on_the_relaxed_bare_face": "each element's outermost atom lies at a depth of 0.0 Å for S and 0.0 Å for Cu", "bare_work_function_eV": 5.63}, "film": {"formula": "SrSn", "space_group": "Cmcm", "lattice_lengths_A": [5.071, 12.067, 4.5], "face": "(010)", "cells_in_the_ending": 1, "outer_planes_before_relaxing": "Sr, Sn at 0.7 Å, Sn at 2.6 Å", "on_the_relaxed_bare_face": "each element's outermost atom lies at a depth of 0.0 Å for Sr and 0.6 Å for Sn", "note": "The lattice lengths are the unstrained crystal's, and the bare levels the strained film's.", "bare_work_function_eV": 1.98}, "fit": "4 cells of SrSn(010) on 7 of CuS(0001), with [102] along [5-4-10], in 85.5 Å² and 116 atoms; the film is strained by −2.0% and −4.4% in the plane and +1.6% along its normal", "values": {"work_of_separation_J_per_m2": 1.64, "shortest_distance_across_A": 2.72, "contact_potential_eV": -3.65}, "standard_errors": {}, "definitions": {"work_of_separation_J_per_m2": "The energy to part the interface into two relaxed slabs, with the film still strained.", "shortest_distance_across_A": "The shortest distance between an atom of the substrate and one of the film.", "contact_potential_eV": "The film's work function less the substrate's, on the bare faces that join."}, "search": ["the learned potential PET-MAD, with D3's dispersion, relaxed 32 placings of 2 pairs of endings, and has a work of separation of 1.69 J/m² for this one", "CuS ends, before relaxing and in one cell of its face, in CuS, Cu at 2.3 Å", "SrSn ends, before relaxing and in one cell of its face, in Sr, Sn at 0.7 Å, Sn at 2.6 Å"], "other_endings": ["in the same DFT with CuS ending in Cu, S at 0.7 Å, S at 2.8 Å, which ranks 0.55 J/m² behind: contact potential −1.78 eV and work of separation 1.68 J/m², with a bare work function of 3.76 eV for CuS and Sn–S nearest across (its joined cell's furthest atom, of Cu, moved 1.76 Å; less sure, for a rearranged joined cell and the start of a reaction or of mixing)"], "bonding": "shortest distance across 2.72 Å (Sn–Cu, the film's atom first); contacts within 1.17 times their covalent radii and 0.7 Å of both atoms' shortest: Sn–Cu 2.3 per nm² at 2.72–2.75 Å, Sr–S 11.7 per nm² at 2.86–3.32 Å, Sr–Cu 10.5 per nm² at 3.00–3.42 Å", "structure": {"cell_A": [[-1.877, 9.756, 0.0], [-7.51, -6.504, 0.0], [0.0, 0.0, 40.32]], "symbols": "Cu S S Cu Cu S Cu S S Cu Cu S Cu S S Cu Cu S Cu S S Cu Cu S Cu S S Cu Cu S Cu S S Cu Cu S Cu S S Cu Cu S Cu S S Cu Cu S Cu S S Cu Cu S Cu S S Cu Cu S Cu S S Cu Cu S Cu S S Cu Cu S Cu S S Cu Cu S Cu S S Cu Cu S Sr Sn Sn Sr Sr Sn Sn Sr Sr Sn Sn Sr Sr Sn Sn Sr Sr Sn Sn Sr Sr Sn Sn Sr Sr Sn Sn Sr Sr Sn Sn Sr", "substrate_atoms": 84, "positions_from_the_learned_potential_A": [[-5.66, -1.1, 7.42], [-5.66, -3.27, 7.62], [-5.66, -3.25, 9.8], [-3.78, -2.17, 10.49], [-5.63, -1.08, 12.8], [-3.76, -2.17, 12.8], [-3.76, -2.17, 15.12], [-5.63, -3.25, 15.82], [-5.66, -3.24, 17.93], [-5.66, -1.07, 18.69], [-3.76, -2.14, 20.06], [-5.6, -1.1, 21.02], [-7.54, 2.16, 7.42], [-7.53, -0.01, 7.62], [-7.53, 0.0, 9.8], [-5.66, 1.08, 10.49], [-7.51, 2.17, 12.8], [-5.63, 1.08, 12.8], [-5.63, 1.08, 15.12], [-7.51, 0.0, 15.82], [-7.5, 0.01, 17.93], [-7.5, 2.16, 18.67], [-5.43, 1.05, 21.67], [-7.41, 2.06, 20.98], [-3.78, 2.16, 7.42], [-3.78, -0.01, 7.62], [-3.78, 0.0, 9.8], [-1.9, 1.08, 10.49], [-3.76, 2.17, 12.8], [-1.88, 1.08, 12.8], [-1.88, 1.08, 15.12], [-3.76, 0.0, 15.82], [-3.78, 0.03, 17.92], [-3.74, 2.2, 18.66], [-1.94, 1.14, 20.31], [-3.77, 2.34, 20.94], [-5.66, 5.41, 7.42], [-5.66, 3.24, 7.62], [-5.66, 3.25, 9.8], [-3.78, 4.34, 10.49], [-5.63, 5.42, 12.8], [-3.76, 4.34, 12.8], [-3.76, 4.34, 15.12], [-5.63, 3.25, 15.82], [-5.62, 3.25, 17.93], [-5.66, 5.4, 18.65], [-3.77, 4.52, 21.63], [-5.68, 5.51, 20.98], [-7.54, -4.35, 7.42], [-0.02, -0.01, 7.62], [-0.02, 0.0, 9.8], [-7.53, 4.34, 10.49], [-7.51, -4.34, 12.8], [-7.51, 4.34, 12.8], [-7.51, 4.34, 15.12], [0.0, 0.0, 15.82], [-1.88, 9.74, 17.92], [-7.53, -4.34, 18.65], [-7.44, 4.24, 20.25], [-7.45, -4.49, 20.96], [-1.9, 5.41, 7.42], [-1.9, 3.24, 7.62], [-1.9, 3.25, 9.8], [-7.53, -2.17, 10.49], [-1.88, 5.42, 12.8], [-7.51, -2.17, 12.8], [-7.51, -2.17, 15.12], [-1.88, 3.25, 15.82], [-1.87, 3.27, 17.92], [-1.86, 5.44, 18.61], [-7.47, -2.29, 20.84], [-1.87, 5.39, 20.86], [-1.9, -1.1, 7.42], [-3.78, 6.49, 7.62], [-3.78, 6.5, 9.8], [-1.9, 7.59, 10.49], [-1.88, -1.08, 12.8], [-1.88, 7.59, 12.8], [-1.88, 7.59, 15.12], [-3.76, 6.5, 15.82], [-3.76, 6.48, 17.92], [-1.89, -1.09, 18.58], [-1.91, 7.63, 20.71], [-1.92, -1.02, 20.88], [-2.25, 9.07, 32.9], [-8.12, -0.28, 32.33], [-2.72, 0.12, 30.36], [-2.96, 7.03, 29.62], [-2.72, 0.13, 26.84], [-2.95, 7.02, 26.17], [-2.24, 9.08, 24.37], [-7.95, -0.19, 23.15], [-3.66, 5.0, 32.9], [-2.01, 2.16, 32.33], [-6.01, 5.82, 30.36], [-4.36, 2.97, 29.62], [-6.0, 5.83, 26.84], [-4.36, 2.98, 26.19], [-3.62, 4.97, 24.29], [-1.89, 2.17, 23.15], [-6.47, -3.13, 32.9], [-6.71, 3.78, 32.33], [-1.31, 4.19, 30.36], [-7.18, -5.16, 29.62], [-1.31, 4.2, 26.86], [-7.18, -5.15, 26.28], [-6.48, -3.1, 24.43], [-6.77, 3.85, 23.17], [-5.06, 0.94, 32.9], [-3.42, -1.91, 32.33], [-7.42, 1.75, 30.36], [-5.77, -1.1, 29.62], [-7.41, 1.77, 26.86], [-5.77, -1.04, 26.23], [-4.98, 0.94, 24.32], [-3.53, -2.0, 23.05]], "relaxed_positions_A": [[-5.66, -1.1, 7.42], [-5.66, -3.27, 7.62], [-5.66, -3.25, 9.8], [-3.78, -2.17, 10.49], [-5.63, -1.08, 12.8], [-3.76, -2.17, 12.8], [-3.76, -2.17, 15.12], [-5.63, -3.25, 15.82], [-5.65, -3.24, 17.92], [-5.64, -1.07, 18.7], [-3.78, -2.18, 20.16], [-5.61, -1.08, 21.02], [-7.54, 2.16, 7.42], [-7.53, -0.01, 7.62], [-7.53, 0.0, 9.8], [-5.66, 1.08, 10.49], [-7.51, 2.17, 12.8], [-5.63, 1.08, 12.8], [-5.63, 1.08, 15.12], [-7.51, 0.0, 15.82], [-7.5, 0.0, 17.92], [-7.5, 2.16, 18.67], [-5.45, 1.06, 21.68], [-7.41, 2.06, 20.98], [-3.78, 2.16, 7.42], [-3.78, -0.01, 7.62], [-3.78, 0.0, 9.8], [-1.9, 1.08, 10.49], [-3.76, 2.17, 12.8], [-1.88, 1.08, 12.8], [-1.88, 1.08, 15.12], [-3.76, 0.0, 15.82], [-3.77, 0.03, 17.92], [-3.75, 2.19, 18.68], [-1.96, 1.08, 20.37], [-3.76, 2.33, 20.96], [-5.66, 5.41, 7.42], [-5.66, 3.24, 7.62], [-5.66, 3.25, 9.8], [-3.78, 4.34, 10.49], [-5.63, 5.42, 12.8], [-3.76, 4.34, 12.8], [-3.76, 4.34, 15.12], [-5.63, 3.25, 15.82], [-5.62, 3.26, 17.93], [-5.66, 5.42, 18.66], [-3.76, 4.5, 21.7], [-5.67, 5.47, 20.99], [-7.54, -4.35, 7.42], [-0.02, -0.01, 7.62], [-0.02, 0.0, 9.8], [-7.53, 4.34, 10.49], [-7.51, -4.34, 12.8], [-7.51, 4.34, 12.8], [-7.51, 4.34, 15.12], [0.0, 0.0, 15.82], [-1.87, 9.74, 17.91], [-7.52, -4.35, 18.65], [-7.47, 4.24, 20.34], [-7.49, -4.48, 20.95], [-1.9, 5.41, 7.42], [-1.9, 3.24, 7.62], [-1.9, 3.25, 9.8], [-7.53, -2.17, 10.49], [-1.88, 5.42, 12.8], [-7.51, -2.17, 12.8], [-7.51, -2.17, 15.12], [-1.88, 3.25, 15.82], [-1.87, 3.26, 17.92], [-1.86, 5.42, 18.62], [-7.46, -2.29, 20.83], [-1.87, 5.38, 20.87], [-1.9, -1.1, 7.42], [-3.78, 6.49, 7.62], [-3.78, 6.5, 9.8], [-1.9, 7.59, 10.49], [-1.88, -1.08, 12.8], [-1.88, 7.59, 12.8], [-1.88, 7.59, 15.12], [-3.76, 6.5, 15.82], [-3.75, 6.5, 17.92], [-1.9, -1.08, 18.6], [-1.88, 7.61, 20.72], [-1.92, -1.08, 20.9], [-2.23, 9.07, 33.0], [-8.1, -0.28, 32.44], [-2.71, 0.13, 30.47], [-2.94, 7.04, 29.72], [-2.71, 0.12, 26.91], [-2.94, 7.02, 26.25], [-2.25, 9.08, 24.42], [-7.97, -0.22, 23.2], [-3.64, 5.0, 33.0], [-2.0, 2.16, 32.44], [-5.99, 5.82, 30.47], [-4.35, 2.97, 29.72], [-6.0, 5.82, 26.92], [-4.34, 2.98, 26.29], [-3.6, 4.96, 24.37], [-1.9, 2.16, 23.2], [-6.46, -3.13, 33.0], [-6.69, 3.79, 32.44], [-1.3, 4.19, 30.47], [-7.17, -5.16, 29.72], [-1.28, 4.2, 26.93], [-7.18, -5.17, 26.37], [-6.48, -3.12, 24.46], [-6.73, 3.82, 23.24], [-5.05, 0.94, 33.0], [-3.41, -1.91, 32.44], [-7.4, 1.75, 30.47], [-5.76, -1.09, 29.72], [-7.39, 1.76, 26.93], [-5.76, -1.07, 26.32], [-5.0, 0.95, 24.39], [-3.53, -1.98, 23.14]], "largest_force_eV_per_A": 0.012}, "notes_on_the_results": {"warnings": ["The comparison with measurements ranked the pairs of endings by their works of separation less the learned potential's costs of cutting their faces, and wasn't repeated with this ranking."]}, "run_times": ["structure search with the learned potential PET-MAD and D3 (116 atoms): 237 s on 16 vCPUs (Intel Xeon).", "r²SCAN+rVV10 relaxation of a slab in our DFT code, 5 runs (32 to 116 atoms): 50 to 367 s each on 16 vCPUs (Intel Xeon).", "r²SCAN+rVV10 single point of a slab in our DFT code, 4 runs (84 to 116 atoms): 189 to 420 s each on 16 vCPUs (Intel Xeon).", "r²SCAN+rVV10 single point of a slab in our DFT code (32 atoms): 187 s on 16 vCPUs (Intel Xeon).", "r²SCAN+rVV10 single points of two or three slabs that differ in their far faces, for the ranking, in our DFT code (12 to 24 atoms): 168 s on 16 vCPUs (Intel Xeon)."]}